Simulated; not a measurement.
{"formula": "K3CaCe2O6", "space_group": "C2/m", "property": "magnetic moments under pressure", "method": {"name": "r²SCAN+U (U = 1 eV on Ce), from cells of slightly less and more volume with the shape and atoms relaxed, at 0 K", "program": "dft", "known_error": "In our tests of r²SCAN on three strongly magnetic metals, the net moment's fall with pressure was within 12% of the measured one in two of them, but three times too small in YFe₂, and in 29 crystals whose d ln m/d ln V was 1 or more, another meta-GGA found no magnetic order in half, and typically differed by a factor of two in the rest."}, "notes": ["The remaining notes are on the crystal's structure and ground state.", "r²SCAN+U can choose the wrong magnetic order, or give one to a crystal that really has none."], "caution": "The crystal's structure or ground state is in some doubt; see the notes after the results.", "structure": {"cell": {"a": 6.17, "b": 10.685, "c": 6.518, "beta": 108.35}, "sites": [["K", "2a", 0, 0, 0], ["K", "4g", 0, 0.3381, 0], ["Ca", "2d", 0, 0.5, 0.5], ["Ce", "4h", 0, 0.1669, 0.5], ["O", "4i", 0.2197, 0, 0.6895], ["O", "8j", 0.2352, 0.3281, 0.6902]], "relaxed_in": "r²SCAN+U (U = 1 eV on Ce)", "starting_structure": "a calculated one from the Alexandria database"}, "values": {"log_moment_slope_with_log_volume": 0.1, "hydrostatic_bulk_modulus_GPa": 75.2}, "ground_state": {"method": "r²SCAN+U", "program": "dft", "energy_above_hull_meV_per_atom": 0, "magnetic_order": "ferromagnetic", "kind_of_order_is_decided_in_this_method": false}, "notes_on_the_results": {"notes": ["With 2% less and more volume (steps of 0.02 in ln V), and the shape and atoms relaxed, in the same magnetic order, the pressure changes by +1.57 and −1.44 GPa, which is a bulk modulus of 75.2 GPa. Each 1% of volume changes a by 0.26%, b by 0.26% and c by 0.46%, and the angles too.", "The integral of the spin density's size, which is 0.10 μB per atom, changes by −0.20% when squeezed and by +0.20% when stretched, so d ln m/d ln V is 0.10. The net moment doesn't change.", "The remaining notes are on the crystal's structure and ground state.", "The magnetic order is undecided, since the lowest states are too close to rank with confidence.", "The ground state's Fermi level lies about 0.1 eV above a gap of about 2.4 eV, with 1 electron between them for every 12 atoms, and about 0.1 eV below a gap of about 1.0 eV, with 1 hole between them for every 12 atoms.", "The crystal comes out as a metal with its U, which suits insulators: a U favours moments, and an order of charges or orbitals that would open a gap can be missed."]}, "run_times": {"this_property": ["r²SCAN+U relaxation in a fixed cell, 7 runs (12 atoms, 8×8×8 k-mesh, spin-polarised): from 1.9 min (1 step) to 9.8 min (6 steps) on 16 vCPUs (Intel Xeon), summing to 34 min."]}}